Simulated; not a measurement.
{"formula": "C6H8N2O", "space_group": "P2_1/c", "property": "relaxed structure and formation energy", "method": {"name": "r²SCAN+rVV10", "program": "dft", "known_error": "On molecular and organic crystals with hydrogen in our tests, none with a Hubbard U, it put 14 formation energies 0.1 eV per atom below their measured enthalpies, and made volumes 5% too small, on average. Its competing phases and elements may have used any of our builds. Put on one zero, their energies agreed within 0.13 meV per atom in nine of ten, but about one magnetic run in fifty ended in another state."}, "notes": ["The hull is built from a list of measured and predicted phases of these elements, in the same method. Most of those were relaxed by a learned potential and then loosely by DFT, which in a few left the potential's cell as it was.", "The formation energy leaves out zero-point energy, which matters with so much hydrogen, and in our tests those of compounds rich in N–H bonds lay 0.06 to 0.19 eV per atom below their measured enthalpies.", "The cohesive energy is relative to free atoms, and not to free molecules.", "An organic compound can lie far above the hull and still keep, since its bonds change only over high barriers.", "The groups are judged by their atoms' distances, and leave out bonds to metals.", "A label such as C1 counts that element's sites, in the structure's order.", "The formation energy is relative to graphite, H₂ molecules, O₂ molecules and N₂ molecules.", "In a crystal of molecules, the gap in r²SCAN+rVV10 was typically 35 to 45% narrower than by G₀W₀ in our tests."], "values": {"formation_energy_eV_per_atom": -0.201, "energy_above_hull_meV_per_atom": 162, "cohesive_energy_eV_per_atom": 4.75, "band_gap_eV": 3.44, "gap_is_direct": true, "least_direct_gap_eV": 3.44, "density_g_per_cm3": 1.39, "volume_Å3_per_atom": 8.74, "magnetic_order": "none", "covalent_groups_of_non_metals_per_formula_unit": {"C6H8N2O": 1}, "dimensions_of_bonding": 0, "is_polar": false, "nearest_neighbours_Å": {"H–O": 0.99, "H–N": 1.02, "C–H": 1.08, "C–N": 1.34}, "neighbours": {"C1": "2 N at 1.34 and 1.38 Å and 1 C at 1.40 Å", "C2, C3 and C5": "1 H at 1.08 to 1.09 Å and 2 C at 1.38 to 1.40 Å (C–C–C 118 to 120°)", "C4": "1 N at 1.34 Å and 2 C at 1.39 and 1.51 Å", "C6": "2 H at 1.09 and 1.10 Å (107° apart), 1 O at 1.41 Å and 1 C at 1.51 Å (O–C–C 114°)", "H1, H4, H6, H7 and H8": "1 C at 1.08 to 1.10 Å", "H2": "1 N at 1.03 Å, facing 1 N at 1.97 Å (N–H···N 169°)", "H3": "1 N at 1.02 Å, facing 1 O at 1.89 Å (N–H···O 173°)", "H5": "1 O at 0.99 Å, facing 1 N at 1.81 Å (O–H···N 175°)", "O": "1 H at 0.99 Å and 1 C at 1.41 Å", "N1": "2 H at 1.02 and 1.03 Å (115° apart) and 1 C at 1.38 Å", "N2": "2 C at 1.34 Å (119° apart)"}, "lowest_mixture_of_other_formulas": [{"formula": "NH3·H2O", "space_group": "Pbca", "share_of_atoms": 0.412, "formation_energy_eV_per_atom": -0.675}, {"formula": "C", "share_of_atoms": 0.353}, {"formula": "NH3", "space_group": "P2_13", "share_of_atoms": 0.235, "formation_energy_eV_per_atom": -0.365, "structure_is_from": "the Materials Project"}], "energy_above_that_mixture_meV_per_atom": 162}, "measured": ["Measured at 297 K: a = 6.928 Å, b = 4.757 Å, c = 19.344 Å and β = 92.66° (Goswami et al., Acta Crystallographica E, 2006; COD 2209898). The relaxed volume is 6.7% smaller. In the measured cell, the relaxed fractional coordinates put every atom but H within 0.16 Å of its measured place, and every H within 0.30 Å. A measured place of H is often rough, above all where it was found with X-rays, which hardly see H and put it too near the atom that it is bonded to.", "Measured: volume 9.62 Å³/atom (293 K, diffraction).", "Measured: volume 9.36 Å³/atom (297 K, diffraction)."], "structure": {"cell": {"a": 6.864, "b": 4.641, "c": 18.682, "beta": 93.49}, "sites": [["C", "4e", 0.0202, 0.1852, 0.3934], ["C", "4e", 0.0414, 0.1616, 0.8295], ["C", "4e", 0.2068, 0.2075, 0.7929], ["C", "4e", 0.3159, 0.5425, 0.8833], ["C", "4e", 0.3479, 0.0967, 0.3195], ["C", "4e", 0.4579, 0.7425, 0.4173], ["H", "4e", 0.0711, 0.512, 0.6895], ["H", "4e", 0.1364, 0.656, 0.017], ["H", "4e", 0.2257, 0.6055, 0.5823], ["H", "4e", 0.2265, 0.092, 0.7434], ["H", "4e", 0.2885, 0.0983, 0.6024], ["H", "4e", 0.3905, 0.5288, 0.4141], ["H", "4e", 0.4785, 0.0547, 0.2916], ["H", "4e", 0.4819, 0.7061, 0.9746], ["O", "4e", 0.3635, 0.2258, 0.1162], ["N", "4e", 0.148, 0.711, 0.0704], ["N", "4e", 0.1559, 0.4995, 0.9198]], "relaxed_in": "r²SCAN+rVV10", "before_relaxation": {"source": "a measured one from the Crystallography Open Database", "space_group": "P2_1/c", "cell": {"a": 6.928, "b": 4.757, "c": 19.344, "beta": 92.66}, "sites": [["C", "4e", 0.0258, 0.1739, 0.3935], ["C", "4e", 0.0467, 0.1872, 0.8305], ["C", "4e", 0.209, 0.2385, 0.7948], ["C", "4e", 0.3168, 0.5529, 0.8839], ["C", "4e", 0.3477, 0.0746, 0.3213], ["C", "4e", 0.4556, 0.7388, 0.4175], ["H", "4e", 0.053, 0.554, 0.6864], ["H", "4e", 0.129, 0.668, 0.0258], ["H", "4e", 0.211, 0.641, 0.5807], ["H", "4e", 0.225, 0.145, 0.751], ["H", "4e", 0.302, 0.123, 0.6003], ["H", "4e", 0.397, 0.553, 0.4146], ["H", "4e", 0.459, 0.033, 0.2961], ["H", "4e", 0.472, 0.708, 0.967], ["O", "4e", 0.3644, 0.222, 0.1141], ["N", "4e", 0.1407, 0.707, 0.0704], ["N", "4e", 0.1584, 0.5048, 0.9199]]}}, "notes_on_the_results": {"notes": ["DFT reaches this structure both by itself and after a learned potential has taken the relaxation's first steps. No distortion of lower symmetry was looked for, except any that an order of spins or orbitals brings, so the crystal may be unstable against one.", "Its volume ends 7% smaller than in the measured structure from which it began. The calculation leaves out thermal and zero-point expansion.", "The strongest bonds, judged by their lengths, form separate C₆H₈ON₂ groups, and the shortest contact between those is H–N at 1.81 Å. Between atoms other than H it is O–N at 2.80 Å.", "Another structure of this formula, a measured one (COD 2208241) in space group P2_1/c too, made of separate C₆H₈ON₂ molecules whose atoms are bonded differently, lies 4 meV per atom below the crystal, which counts as a tie, and has nearly the same volume.", "No moments survive from a start with parallel spins.", "The band gap is direct, at Γ. The conduction bands are as low at a point near k = (0.11, 0, −0.1), to within 0.01 eV. Here k is in the reciprocal axes of the conventional cell."]}, "run_times": {"relaxation_and_ground_state": ["The learned potential PET-MAD, first guess at the structure, which DFT may not use (68 atoms): 35 s on 4 vCPUs (AMD EPYC).", "r²SCAN+rVV10 single point, 2 runs (68 atoms, 16 k-points, spin-polarised): 14 to 17 s each on 16 vCPUs (Intel Xeon).", "r²SCAN+rVV10 relaxation, 4 runs (68 atoms): from 19 s (12 k-points, 12 steps) to 32 s (16 k-points, 14 steps) on 16 vCPUs (Intel Xeon), summing to 93 s.", "r²SCAN+rVV10 single point with band energies, 3 runs (68 atoms, 16 k-points): from 13 s (bands at 10 k-points) to 16 s (bands at 45 k-points) on 16 vCPUs (Intel Xeon), summing to 43 s.", "Together these used 47 vCPU-minutes."]}}